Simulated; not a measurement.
{"formula": "C16H10CdCl2N10S2", "space_group": "P-1", "property": "refractive index and optical absorption", "method": {"name": "r²SCAN+rVV10 by independent particles, moved to HSE06's gap, without excitons, local fields, phonons or spin–orbit coupling", "program": "dft", "known_error": "In our tests on 54 crystals with direct gaps over 1.2 eV, it missed the refractive index measured below the gap by 3% on average, while Abbe numbers were about a quarter too high, and absorption near the edge was often only half the measured."}, "notes": ["Local fields would lower the index and the absorption most for light polarised perpendicular to its chains.", "The onsets share the error of HSE06's gap. In our tests on 150 semiconductors to which it gave 1 to 4 eV, HSE06 missed the measured gap by 0.3 eV on average, and was up to about 1 eV too narrow in ionic ones.", "Coordinates of k are in the reciprocal axes of the conventional cell.", "The remaining notes are on the crystal's structure and ground state.", "The gap in r²SCAN+rVV10 is typically 20 to 30% too narrow, by our tests."], "caution": "Some of these results are doubtful; see the notes after them.", "structure": {"cell": {"a": 5.709, "b": 7.663, "c": 12.187, "alpha": 107.05, "beta": 90.59, "gamma": 90.99}, "sites": [["Cd", "1a", 0, 0, 0], ["C", "2i", 0.0069, 0.1286, 0.2823], ["C", "2i", 0.0314, 0.394, 0.7127], ["C", "2i", 0.0689, 0.7914, 0.5085], ["C", "2i", 0.1655, 0.7196, 0.3127], ["C", "2i", 0.1673, 0.4044, 0.6207], ["C", "2i", 0.2198, 0.8158, 0.4258], ["C", "2i", 0.2993, 0.0348, 0.7726], ["C", "2i", 0.4993, 0.7625, 0.957], ["N", "2i", 0.1056, 0.9682, 0.8119], ["N", "2i", 0.1156, 0.8811, 0.626], ["N", "2i", 0.1226, 0.3149, 0.5122], ["N", "2i", 0.3125, 0.9855, 0.6601], ["N", "2i", 0.3229, 0.1848, 0.0708], ["H", "2i", 0.0789, 0.4727, 0.7996], ["H", "2i", 0.1696, 0.204, 0.287], ["H", "2i", 0.2774, 0.7309, 0.2438], ["H", "2i", 0.3736, 0.9035, 0.4479], ["H", "2i", 0.4309, 0.1201, 0.8283], ["S", "2i", 0.2532, 0.6905, 0.9972], ["Cl", "2i", 0.414, 0.547, 0.6488]], "relaxed_in": "r²SCAN+rVV10", "starting_structure": "a measured one from the Crystallography Open Database"}, "values": {"refractive_index_at_long_wavelengths": 1.82, "electronic_permittivity": 3.33, "refractive_index_at_589_nm": 1.87, "refractive_index_at_589_nm_by_polarisation": {"at 30° from b": 1.57, "nearly perpendicular to the ab plane": 1.95, "at 31° from a": 2.07}, "birefringence_at_long_wavelengths": 0.459, "birefringence_at_589_nm": 0.502, "abbe_number": 23, "onset_of_direct_absorption_at_1_per_μm_eV": 4.39, "onset_above_band_gap_eV": 0.66, "onset_of_direct_absorption_at_10_per_μm_eV": 4.52, "direct_absorption_at_589_nm_per_μm": 0, "efficiency_of_an_ideal_solar_cell_0.5_μm_thick_by_direct_absorption_percent": 0.1}, "ground_state": {"method": "r²SCAN+rVV10", "program": "dft", "energy_above_hull_meV_per_atom": 308, "magnetic_order": "none"}, "notes_on_the_results": {"notes": ["Every transition is moved up by 0.86 eV, which makes the least direct gap 3.83 eV, as in HSE06. The band gap in HSE06 is 3.73 eV, and without phonons nothing is absorbed between the two.", "The transition across r²SCAN+rVV10's least direct gap, at the zone-boundary point k = (0, 0.5, −0.5), is weak: its Kane energy 2|p|²/m is 0.08 eV, as a mean over polarisations. The first transition at that point whose mean Kane energy is 1 eV or more lies 0.70 eV higher.", "Direct absorption that is under 1 per μm, but can still matter in a thick piece, begins at the least direct gap of 3.83 eV.", "Some polarisation reaches 1 per μm at 3.83 eV, but from 4.20 to 4.36 eV none does, and only at 5.25 eV do they all. The first polarisation lies at 49° from b and the last at 32° from b, 48° apart. In between, the strongest absorption falls back to 0.76 per μm, at 4.34 eV.", "Up to 11 eV, the mean ε₂, smoothed, has peaks of 2.5 at 5.0 eV, 5.9 at 6.3 eV and 2.6 at 8.0 eV.", "A weaker band lies below the main absorption, and the onset at 1 per μm may be either's.", "The remaining notes are on the crystal's structure and ground state.", "Its volume ends 5% smaller than in the measured structure from which it began. The calculation leaves out thermal and zero-point expansion."]}, "run_times": {"this_property": ["HSE06 single point with band energies (41 atoms, 24 k-points, bands at 5 k-points): 31 s on 32 vCPUs (AMD EPYC).", "r²SCAN+rVV10 single point with independent-particle optics, 2 runs (41 atoms, 36 k-points): 34 s (1 k-point for the optics, 62 empty bands) and 7.5 min (114 empty bands) on 16 vCPUs (AMD EPYC).", "Together these used 2.4 vCPU-hours."]}}